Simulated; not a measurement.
{"formula": "Sr2CoNbO6", "space_group": "Fm-3m", "property": "surface energy and band edges", "of": {"face": "(3 1 1)", "termination": "half a plane of Nb, with SrO3 at 0.58 Å beneath it as cut"}, "method": {"name": "r²SCAN+U (U = 2.3 eV on Co) on a slab, with HSE06 for the band edges that are marked so", "program": "dft", "known_error": "In our tests on ten faces, ionisation energies were on average 0.4 eV off in HSE06 and 0.8 in r²SCAN, and up to 1.1 and 1.7 too low (MgO), and seven faces' affinities 0.3 and 0.4 eV off on average, and up to 0.9 and 1.2; the surface energy is untested. No slab in those tests had a U."}, "notes": ["The slab has no spin, so any moment that Co would take up at the face is left out.", "The band edges are the crystal's own, and leave out the face's states in the gap.", "The cut leaves half of one plane on each side, and a face that ends in a whole plane can have very different values.", "The cut breaks 28.0 Sr–O (2.75 Å), 6.0 Nb–O (1.97 Å) and 4.0 Co–O (1.91 Å) bonds per nm², for the two new faces together.", "With a U, the d or f electrons at a face may have several states, and no other was sought.", "The slab is bare and stoichiometric. A learned potential (PET-OMat) chose its cut and starting positions, from which r²SCAN+U relaxed it, with its middle held. A reconstruction may have been missed.", "The remaining notes are on the crystal's structure and ground state.", "In a compound of low-spin Fe, Co or Ni without moments, the gap in r²SCAN+U can be too wide as well as too narrow."], "caution": "Some of these results are doubtful; see the notes after them.", "values": {"surface_energy_J_per_m2": 1.53, "ionisation_energy_eV": 5.82, "electron_affinity_eV": 3.36, "ionisation_energy_hse06_eV": 6.6, "electron_affinity_hse06_eV": 2.81, "gap_at_face_eV": 0.58, "filled_surface_states_above_valence_top_eV": 1.01, "empty_surface_states_below_conduction_bottom_eV": 0.87, "tensile_surface_stress_averaged_over_directions_N_per_m": 0.4, "outer_atoms_move_out_from_slab_middle_A": {"Nb": -0.21}}, "structure": {"cell": {"a": 7.771}, "sites": [["Sr", "8c", 0.25, 0.25, 0.25], ["Co", "4a", 0, 0, 0], ["Nb", "4b", 0.5, 0.5, 0.5], ["O", "24e", 0.2462, 0, 0]], "relaxed_in": "r²SCAN+U (U = 2.3 eV on Co)", "starting_structure": "a calculated one from the Alexandria database", "slab": {"atoms": 160, "thickness_A": 18.7, "surface_cell": {"a": 9.52, "b": 10.99, "gamma": 73.2}}}, "ground_state": {"method": "r²SCAN+U", "program": "dft", "energy_above_hull_meV_per_atom": 0, "magnetic_order": "none"}, "notes_on_the_results": {"notes": ["Relaxing forms new Nb–O bonds of 1.90 Å in place of severed ones.", "It moves O atoms by up to 2.8 Å, so the values are of a face that has rearranged, and may no longer end as it was cut.", "The band edges in HSE06 rest on its gap for the crystal, of 3.79 eV. If this gap lies between the filled and the empty d levels of Co, HSE06 may overstate it, since in pyrite it sets such levels over 1 eV farther apart than GW does (Zhang and Jiang, 2021, Front. Chem. 9, 747972)."]}, "run_times": {"this_property": ["The learned potential PET-OMat, first guess at the structure, which DFT may not use (10 atoms): 8 s on 4 vCPUs (AMD EPYC).", "The learned potential PET-OMat, screening and relaxations of candidate slabs, 3 runs (at most 128 atoms): from 55 s (1 face) to 7.5 min (8 faces) on 16 vCPUs, summing to 10 min.", "r²SCAN+U relaxation in a fixed cell, 5 runs (cell with vacuum): from 16 s (50 atoms, 9 k-points, 5 steps) to 3.7 min (160 atoms, 9 k-points, 7 steps) on 16 vCPUs, summing to 7.8 min.", "r²SCAN+U relaxation in a fixed cell (30 atoms, 9 k-points, cell with vacuum, 6 steps): 35 s on 4 vCPUs (AMD EPYC).", "r²SCAN+U single point, 6 runs (cell with vacuum): from 18 s (60 atoms, 6 k-points) to 2.3 min (160 atoms, 9 k-points) on 16 vCPUs (AMD EPYC), summing to 5.8 min.", "r²SCAN+U single point, 7 runs: from 11 s (10 atoms, 112 k-points) to 55 s (50 atoms, 16 k-points, cell with vacuum) on 4 vCPUs, summing to 3.5 min.", "r²SCAN+U single point with band energies, 3 runs (cell with vacuum): from 45 s (50 atoms, 16 k-points, bands at 17 k-points) to 3.8 min (160 atoms, 9 k-points, bands at 14 k-points) on 16 vCPUs (AMD EPYC), summing to 6.7 min.", "r²SCAN+U single point with band energies, 2 runs (10 atoms, bands at 1 k-point): 5 s (4×4×4 k-mesh) and 6 s (5×5×5 k-mesh) on 4 vCPUs (Intel Xeon).", "HSE06 single point with band energies (10 atoms, 5×5×5 k-mesh, bands at 1 k-point): 11 s on 16 vCPUs (AMD EPYC).", "HSE06 single point, 3 runs (cell with vacuum): from 25 s (30 atoms, 9 k-points) to 4.1 min (100 atoms, 4 k-points) on 16 vCPUs (AMD EPYC), summing to 6.4 min.", "Together these used 10 vCPU-hours.", "These runs were for 3 cuts of its faces together."]}}